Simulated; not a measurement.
{"formula": "Sc2PtIn8", "space_group": "P4/mmm", "property": "electric field gradients and quadrupole couplings", "method": {"name": "r²SCAN", "program": "dft", "known_error": "These runs use's own PAW data, which differ from the ground state's."}, "notes": ["The gradients are for atoms at rest. Vzz is the tensor's principal value of largest size. A coupling is the size of eQVzz/h, for the isotope's tabulated quadrupole moment Q (Stone, IAEA, INDC(NDS)-0833, 2021). A site's number counts its element's sites in the structure's order.", "Spin–orbit coupling is left out, which can move the gradients at and beside Pt and In. In our tests it moved some heavy elements' by next to nothing, and Bi's in Bi₂Se₃ by over half.", "We haven't compared a gradient at Pt with measurement, so the known error doesn't cover it."], "caution": "Some of these results are doubtful; see the notes after them.", "values": {"sites": {"Sc": {"Vzz_1e21_V_per_m2": -0.06, "asymmetry": 0.0, "isotope": "45Sc", "quadrupole_coupling_size_MHz": 0.322, "highest_NQR_line_MHz": 0.069}, "Pt": {"Vzz_1e21_V_per_m2": 5.26, "asymmetry": 0.0, "Vzz_axis": "along c"}, "In1": {"Vzz_1e21_V_per_m2": 12.5, "asymmetry": 0.19, "isotope": "115In", "quadrupole_coupling_size_MHz": 233, "highest_NQR_line_MHz": 38.6}, "In2": {"Vzz_1e21_V_per_m2": 7.48, "asymmetry": 0.0, "isotope": "115In", "quadrupole_coupling_size_MHz": 140, "highest_NQR_line_MHz": 23.3}, "In3": {"Vzz_1e21_V_per_m2": 16.4, "asymmetry": 0.37, "isotope": "115In", "quadrupole_coupling_size_MHz": 307, "highest_NQR_line_MHz": 50.5}}}, "structure": {"cell": {"a": 4.578, "c": 11.799}, "sites": [["Sc", "2g", 0, 0, 0.3151], ["Pt", "1a", 0, 0, 0], ["In", "2e", 0, 0.5, 0.5], ["In", "2h", 0.5, 0.5, 0.3112], ["In", "4i", 0, 0.5, 0.1311]], "relaxed_in": "r²SCAN", "starting_structure": "a guess, made by putting other elements into a known structure and scaling its cell"}, "ground_state": {"method": "r²SCAN", "program": "dft", "energy_above_hull_meV_per_atom": 17, "magnetic_order": "none"}, "notes_on_the_results": {"notes": ["By Löwdin's projections in the DFT code, Pt's d orbitals hold 9.08 electrons, and dxy + dx²−y² − (dxz + dyz)/2 − dz² is −0.02, with z along the axis of Vzz. These counts move charge from anions to cations, so they compare only between sites with like neighbours, and to about 0.03 electron. A positive imbalance makes Vzz more positive, but uneven p orbitals, which aren't counted, often outweigh it.", "The gradient at Pt is what is left of large parts that cancel.", "At Sc, In1, In2 and In3, a coarser mesh of k-points may change the gradient by up to a quarter, or by 0.04 × 10²¹ V/m² where it is small."]}, "run_times": {"this_property": ["r²SCAN single point with electric field gradients (11 atoms, 768 k-points): 80 s on 4 vCPUs (Intel Xeon).", "r²SCAN single point with electric field gradients on a coarser k-mesh as a check (11 atoms, 384 k-points): 15 s on 4 vCPUs (Intel Xeon).", "r²SCAN single point (11 atoms, 384 k-points): 30 s on 4 vCPUs (AMD EPYC).", "Together these used 8.3 vCPU-minutes."]}}